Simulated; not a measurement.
{"formula": "Na2BSO4F3", "space_group": "P-1", "property": "large polarons", "method": {"name": "r²SCAN, by Fröhlich's model and Feynman's solution of it, from the band masses, the Born charges and the vibrations at Γ", "program": "dft", "known_error": "In our tests on six simple semiconductors and halides, the electrons' coupling lay within 20% of the value that follows from measurements in five (listed by Devreese, arXiv:cond-mat/0004497) and was half of it in CuCl (whose measured phonon we took from memory), and holes, edges of d or f bands and compounds of Pb, Bi or Po weren't tested."}, "notes": ["Masses are in electron masses, at the polar phonons' energy from each band edge, and α is the Fröhlich coupling. The model leaves out short-range forces, which can trap a carrier whatever its α.", "Here k is in the reciprocal vectors of the cell that is given.", "The remaining notes are on the crystal's structure and ground state.", "The gap in r²SCAN is typically 20 to 30% too narrow, by our tests."], "caution": "Some of these results are doubtful; see the notes after them.", "values": {"electron_frohlich_coupling": 3.79, "electron_polaron_binding_meV": 205, "electron_polaron_mass_m_e": 1.4, "hole_frohlich_coupling": 29.5, "hole_polaron_binding_meV": null, "hole_polaron_mass_m_e": null, "mean_longitudinal_polar_phonon_meV": 51}, "structure": {"cell": {"a": 6.567, "b": 6.574, "c": 6.594, "alpha": 83.92, "beta": 66.82, "gamma": 83.27}, "sites": [["Na", "2i", 0.2386, 0.4155, 0.2644], ["Na", "2i", 0.2263, 0.8488, 0.8895], ["B", "2i", 0.3395, 0.8848, 0.3562], ["S", "2i", 0.269, 0.354, 0.775], ["O", "2i", 0.1487, 0.2022, 0.9467], ["O", "2i", 0.1437, 0.4504, 0.6462], ["O", "2i", 0.3501, 0.5031, 0.8702], ["O", "2i", 0.4745, 0.2391, 0.6042], ["F", "2i", 0.1778, 0.9196, 0.5633], ["F", "2i", 0.2593, 0.7812, 0.2316], ["F", "2i", 0.4103, 0.0737, 0.2405]], "relaxed_in": "r²SCAN", "starting_structure": "a calculated one from the Materials Project"}, "ground_state": {"method": "r²SCAN", "program": "dft", "energy_above_hull_meV_per_atom": 0, "magnetic_order": "none"}, "notes_on_the_results": {"notes": ["ε∞ is 2.05 and ε₀ is 4.85, and 1/ε∞ − 1/ε₀, as a mean over directions, is 0.280. The longitudinal polar modes that screen most lie between 18 and 156 meV. One mean stands for them only roughly.", "Electrons, at Γ: the conductivity mass is 0.58, and α uses ⟨√m⟩² = 0.58. Summed over the polar modes, α is 3.79, and with a mean phonon of 51 meV the length √(ħ/2mω) is 11.3 Å. The polaron is bound by 205 meV, and its mass is 1.4.", "Holes, at the zone-boundary point k = (0.5, 0.5, 0.5): the conductivity mass is 31, and α uses ⟨√m⟩² = 35. Summed over the polar modes, α is 29.49, and with a mean phonon of 51 meV the length √(ħ/2mω) is 1.4 Å. The polaron is bound by 4880 meV, and its mass is 740000. With the band's anisotropy, the coupling is taken to add to the polaron's mass as α = 33.39 would in a round band. By direction and band, the masses run from about 16 to 76 or more, so one mass stands for them only roughly. The polaron's binding and mass count as no value, since so strongly coupled a carrier may well trap itself and hop, which a large polaron's model doesn't describe."]}, "run_times": {"this_property": ["r²SCAN DFPT Γ-point phonons, permittivity and Born charges with their ground state (22 atoms, 48 k-points, further k-points of its own for the field's response): 68 s on 16 vCPUs (Intel Xeon).", "r²SCAN single point with band energies, 2 runs (22 atoms, 48 k-points, bands at 189 k-points): 25 to 38 s each on 16 vCPUs (Intel Xeon).", "Together these used 35 vCPU-minutes."]}}